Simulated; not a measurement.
{"formula": "Ca4LaO(BO3)3", "space_group": "Cm", "property": "relaxed structure and ground state", "method": {"name": "BEEF-vdW", "program": "VASP 6.6.1", "in_general": "The crystal is relaxed with density functional theory in VASP, a plane-wave PAW code, using BEEF-vdW, a nonlocal van der Waals functional that was trained on molecules, solids and surfaces, with spin. DFT starts from a learned potential's guess (PET-MAD or PET-OMat) where that lies near the starting structure, and from the starting structure too where the guess goes far. A few collinear magnetic orders are tried wherever a moment survives, and the relaxation keeps the starting symmetry unless such an order lowers it. All this is at 0 K, for perfectly ordered crystals, without zero-point energy, spin–orbit coupling or a Hubbard U. VASP gives the energies, forces and stresses, and our own optimiser moves the atoms and the cell, with the stress corrected for the finite cutoff."}, "values": {"volume_Å3_per_atom": 13.38, "density_g_per_cm3": 3.39, "formation_energy_eV_per_atom": -3.035, "band_gap_eV": 4.44, "least_direct_gap_eV": 4.44, "magnetic_order": "none"}, "structure": {"cell": {"a": 8.231, "b": 16.29, "c": 3.665, "beta": 101.38}, "sites": [["Ca", "4b", 0, 0.1144, 0], ["Ca", "4b", 0.1274, 0.3192, 0.3375], ["La", "2a", 0.3537, 0, 0.667], ["B", "2a", 0.7399, 0, 0.3766], ["B", "4b", 0.3109, 0.1963, 0.7554], ["O", "2a", 0.1753, 0, 0.0832], ["O", "2a", 0.5674, 0, 0.2814], ["O", "4b", 0.1584, 0.1696, 0.5586], ["O", "4b", 0.3207, 0.2711, 0.9377], ["O", "4b", 0.3241, 0.4259, 0.4236], ["O", "4b", 0.4524, 0.1486, 0.764]], "relaxed_in": "BEEF-vdW", "starting_structure": "a measured one from the Crystallography Open Database", "before_relaxation": {"space_group": "Cm", "cell": {"a": 8.183, "b": 16.11, "c": 3.623, "beta": 101.36}, "sites": [["Ca", "4b", 0, 0.1138, 0], ["Ca", "4b", 0.124, 0.32, 0.3307], ["La", "2a", 0.3505, 0, 0.6651], ["B", "2a", 0.7419, 0, 0.3761], ["B", "4b", 0.3127, 0.1954, 0.7531], ["O", "2a", 0.1752, 0, 0.0811], ["O", "2a", 0.5707, 0, 0.2791], ["O", "4b", 0.1591, 0.1699, 0.5582], ["O", "4b", 0.3238, 0.2703, 0.9421], ["O", "4b", 0.3274, 0.4256, 0.4252], ["O", "4b", 0.454, 0.1478, 0.7587]]}}, "measured": ["Measured at an unlisted temperature: a = 8.183 Å, b = 16.110 Å, c = 3.623 Å and β = 101.36° (Zhurnal Neorganicheskoi Khimii 48, 5, 2003; COD 1510887). The relaxed volume is 2.9% larger. In the measured cell, the relaxed fractional coordinates put every atom within 0.04 Å of its measured place."], "notes_on_the_results": {"notes": ["Relaxed Ca₄LaO(BO₃)₃: space group Cm, 18 atoms in the primitive cell, 13.38 Å³ per atom, 3.39 g/cm³", "Neighbours: Ca1 has 6 O at 2.34 to 2.44 Å [CaO₆ octahedron, angles 80 to 99°]. Ca2 has 8 O (6 at 2.35 to 2.57 and 2 at 2.99 to 3.04 Å). La has 6 O at 2.32 to 2.57 Å [LaO₆ octahedron, uneven bonds, angles 75 to 105°; 2 more O at 3.18 Å]. B1 and B2 have 3 O at 1.38 to 1.40 Å. O1 has 2 La at 2.32 and 2.34 Å and 2 Ca at 2.34 Å. O2 has 1 B at 1.39 Å, 2 La at 2.46 and 2.57 Å and 2 Ca at 2.99 Å. O3 and O5 have 1 B at 1.39 Å and 3 Ca at 2.35 to 2.57 Å. O4 has 1 B at 1.38 Å and 4 Ca (3 at 2.36 to 2.57 and 1 at 3.04 Å). O6 has 1 B at 1.40 Å, 2 Ca at 2.36 and 2.38 Å and 1 La at 2.56 Å. The shortest Ca–B distance is 2.78 Å, Ca–Ca 3.64 Å, La–La 3.67 Å and Ca–La 3.85 Å.", "Formation energy: −3.035 eV per atom, from fcc Ca (space group Fm-3m), double hcp La (space group P6_3/mmc), α-rhombohedral B (space group R-3m) and O₂ molecules.", "Magnetism: no moments survive from a start with parallel spins.", "Band gap (BEEF-vdW): 4.44 eV, direct, at Γ."]}, "run_times": {"this_calculation": ["VASP, BEEF-vdW single point, 2 runs (18 atoms): 89 s (20 k-points, spin-polarised, light settings) and 2.3 min (84 k-points) on 32 vCPUs (AMD EPYC).", "The learned potential PET-OMat, finite-difference Hessian to precondition DFT's relaxation (18 atoms): 14 s on 4 vCPUs (AMD EPYC).", "VASP, BEEF-vdW relaxation (18 atoms, 20 k-points, 3 steps): 2.5 min on 32 vCPUs (Intel Xeon).", "VASP, BEEF-vdW single point with band energies (18 atoms, 40 k-points, bands at 99 k-points): 3.7 min on 32 vCPUs (AMD EPYC).", "Together these used 5.3 vCPU-hours."]}}